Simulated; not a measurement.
{"fragment": "Hf(NH3)I4", "formula": "HfH3NI4", "face": "HfN(100)", "about": "Part of a network of reactions for the thermal atomic layer deposition of HfN on itself. The slab was cut from the crystal at rev-vdW-DF2's lattice (a = 4.529 Å), and is 6.9 Å thick, with its lowest 50% of atoms held and Hf and N outermost. In rev-vdW-DF2 it had the lowest surface energy of 6 endings with the film's own formula, of 6 low-index faces that aren't polar, each in its smallest cell. In rev-vdW-DF2's tests of this slab with Cl, CO and an adatom, a finer k-mesh than the energies' moved an energy of adsorption by up to 0.02 eV (1.1%), a wider cell (where the site was the same) by 0.01 eV (0.6%), and more held layers by 0.07 eV (3.0%), where the percentages are of those energies' mean size. Its low work function can bring the program's warning of density in the vacuum, but 7.5 Å more vacuum moved the energies of NH₃, NH₂ and Br by at most 0.001 eV (0.1% of their binding). Vibrations are taken on a rigid slab, so by the reduced mass the stretch of a bond to one of its N, other than H's, can be a quarter or more too low.", "method": "Plane-wave PAW DFT. rev-vdW-DF2 made the structures and vibrations, from starts that learned potentials proposed, and r²SCAN+rVV10, optB88-vdW and RPBE are single points on those structures. optB88-vdW is close kin to rev-vdW-DF2, so their agreement shows little, and RPBE has no dispersion, so it binds large fragments too weakly. A star marks what is adsorbed. Each fragment is alone in its cell on a clean face, where a film that grows is crowded and rough. Energies are electronic, with no zero-point energy unless they say so. The slab is Hf40N40, with its lowest 40 atoms held, in a cell of 1.03 nm² by 25 Å, with a dipole correction. Its k-mesh is 2×2 shifted for structures and 3×3 for energies, which are extrapolated from a Gaussian smearing of 0.2 eV. Each energy had a search for lower electronic states. rev-vdW-DF2's also tested for a magnet, and the other methods have spin only where it found one. Free molecules and solids were relaxed in rev-vdW-DF2 too, in cells and meshes of their own, and each method has one cutoff for them and the slab. Atoms count as bonded within 1.22 times the sum of their covalent radii plus 0.1 Å, and hollows of different stacking aren't told apart. Wavenumbers are with the slab held still, so by the reduced mass the stretch of a bond to one of its atoms is too low, by up to about half where that atom is much the lighter.", "search": "The learned potential PET-MAD relaxed 112 starts, which were made by docking it at random sites. It then tried 96 changes to the lowest. Another learned potential relaxed 144 more starts. DFT relaxed 2 of the proposed structures.", "known_errors": ["Against 9 binding energies of H, O and small molecules on Ru, Rh and Ir, derived from measurements, the mean absolute error was 0.33 eV (29% of the mean size) in rev-vdW-DF2, 0.49 (43%) in r²SCAN+rVV10, 0.33 (29%) in optB88-vdW and 0.29 (25%) in RPBE. In rev-vdW-DF2, all of them were too strong. RPBE's error is mostly that of NH₃ and two alkanes, which it binds too weakly or not at all. In rev-vdW-DF2, 7 differences between them of over 0.2 eV (0.61 on average) were 25% off, and 100% had the right sign. So rev-vdW-DF2 missed our pass mark (0.2 eV and 25%, with differences under 50% off and 85% right in sign). Trends between faces are barely tested. No measured case had a halogen, a precursor or a large ligand, or was on Mo or a compound.", "In all 26 whole reactions that were checked against tabulated enthalpies (of metal halides, carbonyls and RuO₄), all four methods put the way from the gaseous precursor to the film too far uphill, by a mean 1.6 to 1.9 eV a molecule (47% to 57% of the mean size). Their spread doesn't show this error, and how it's shared among the steps is unknown.", "A random 75 early fragments were searched again, about three times as hard and from another seed. In rev-vdW-DF2 that found a state over 0.1 eV lower (3% of a mean formation energy) in 6 of them, by at most 0.8 eV. The larger ones among them had had about 50 to 65 starts on PET-MAD, where later ones have 112."], "first_starts_that_became_something_else_on_PET-MAD": {"Hf(NH3)I2* + 2 I*": 2, "Hf(NH3)I3* + I*": 1}, "formation_energy_eV": {"reaction": "Hf(solid) + 4 HI(g) + NH3(g) → Hf(NH3)I4* + 2 H2(g)", "rev-vdW-DF2": -10.77, "r²SCAN+rVV10": -11.93, "optB88-vdW": -11.24, "RPBE": -8.27, "range": "3.66 eV, 35% of their mean size (1.16 eV without RPBE)", "signs": "agree"}, "in_rev-vdW-DF2": {"bonded": "Hf to 4 Hf and 1 N; I to 1 Hf (×4)", "bonds_to_the_slab_Å": {"Hf1–N(s)": [2.27], "Hf1–Hf(s)": [3.25, 3.25, 3.25, 3.26], "I2–Hf(s)": [2.94], "I3–Hf(s)": [2.94], "I4–Hf(s)": [2.94], "I5–Hf(s)": [2.94]}, "own_bonds_Å": {"Hf1–I2": 2.92, "Hf1–I3": 2.92, "Hf1–I4": 2.92, "Hf1–I5": 2.92, "Hf1–N6": 2.43, "N6–H7": 1.02, "N6–H8": 1.02, "N6–H9": 1.02}, "bader_charge_e": -0.87, "bader_charges_e": {"Hf1": 1.56, "I2": -0.62, "I3": -0.61, "I4": -0.62, "I5": -0.61, "N6": -1.08, "H7": 0.37, "H8": 0.37, "H9": 0.37}, "work_function_eV": {"clean": 2.87, "with_it": 2.85}, "d_band_centre_of_the_bonded_atoms_when_clean_eV": 1.44, "largest_move_of_a_slab_atom_Å": 0.14, "wavenumbers_cm-1": "25i 26 33 33 59 61 64 91 95 95 96 108 110 139 139 140 164 174 295 563 564 1176 1585 1599 3332 3440 3449", "poses_and_their_eV_above_it_on_the_structures_mesh": [["Hf to 4 Hf and 1 N; I to 1 Hf (×4)", 0.0], ["Hf to 4 Hf and 1 N; I to 1 Hf (×3); N to 1 Hf", 1.15]], "structure_Å": "Hf1 0.00 0.00 2.32; I2 -2.57 1.28 2.88; I3 1.27 2.57 2.88; I4 -1.30 -2.56 2.88; I5 2.56 -1.29 2.88; N6 0.05 -0.01 4.75; H7 -0.76 0.47 5.15; H8 0.05 -0.97 5.12; H9 0.89 0.45 5.11; Hf(s) 1.02 2.04 0.00; Hf(s) 2.03 -1.02 0.00; Hf(s) -2.04 1.02 0.00; Hf(s) -1.02 -2.04 0.00; N(s) 0.00 0.00 0.05"}, "run_times": ["a search for a fragment's poses with the learned potential PET-MAD (89 atoms): 612 s on 16 vCPUs (Intel Xeon).", "relaxations with a learned potential, and not DFT (89 atoms): 24 s on one shared H100.", "rev-vdW-DF2 relaxation of a slab, 3 runs (80 to 89 atoms): 41 to 675 s each on 16 vCPUs (AMD EPYC, Intel Xeon).", "rev-vdW-DF2 single point on a slab, with a search for lower electronic states, 3 runs (80 to 89 atoms): 50 to 1,085 s each on 16 vCPUs (AMD EPYC, Intel Xeon).", "r²SCAN+rVV10 single point on a slab, with a search for lower electronic states, 2 runs (80 to 89 atoms): 185 to 228 s each on 16 vCPUs (AMD EPYC).", "optB88-vdW single point on a slab, with a search for lower electronic states, 2 runs (80 to 89 atoms): 68 to 223 s each on 16 vCPUs (AMD EPYC, Intel Xeon).", "RPBE single point on a slab, with a search for lower electronic states, 2 runs (80 to 89 atoms): 60 to 130 s each on 16 vCPUs (AMD EPYC, Intel Xeon).", "rev-vdW-DF2 force constants of an adsorbate by finite differences in the DFT code, 2 runs (89 atoms): 527 to 1,056 s each on 16 vCPUs (AMD EPYC, Intel Xeon)."]}